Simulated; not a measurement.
{"formula": "Ti5WAl2", "space_group": "I4/mmm", "property": "altermagnetism and spin splitting", "method": {"name": "r²SCAN", "program": "dft", "known_error": "Its classing of a given order agreed with a second analysis for all 137 antiferromagnets in our tests, so it is as sure as the calculated order and structure."}, "notes": ["The values leave out spin–orbit coupling.", "The remaining notes are on the crystal's structure and ground state.", "r²SCAN can give a metal moments that are too large, or that the real one lacks, and can choose the wrong order."], "caution": "The crystal's structure or ground state is in some doubt; see the notes after the results.", "values": {"is_altermagnet": false, "largest_spin_moment_within_a_sphere_μB": 1.09}, "structure": {"cell": {"a": 4.625, "c": 12.299}, "sites": [["Ti", "2a", 0, 0, 0], ["Ti", "8g", 0, 0.5, 0.1206], ["W", "2b", 0, 0, 0.5], ["Al", "4e", 0, 0, 0.2519]], "relaxed_in": "r²SCAN", "starting_structure": "a calculated one from the Alexandria database"}, "ground_state": {"method": "r²SCAN", "program": "dft", "energy_above_hull_meV_per_atom": 36, "magnetic_order": "antiferromagnetic"}, "notes_on_the_results": {"notes": ["In the calculated order, spins are opposed in all of the Ti1–Ti1 pairs at 4.63 Å and in none at 6.54 Å. An element's sites are numbered as they come in the structure. The real crystal's pattern can be another.", "It isn't an altermagnet, since a translation takes one spin's atoms to the other's, which makes the two spins' bands the same at every k-point. None of the orders that were searched is one.", "The remaining notes are on the crystal's structure and ground state.", "In its magnetic order, a distortion strains the crystal by up to 0.2%, which is averaged out in the structure that is given."]}}